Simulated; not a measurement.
{"formula": "Li4P4O8N4H4·4H2O", "space_group": "P-1", "property": "Seebeck coefficient against doping and temperature", "of": {"carriers": "holes"}, "method": {"name": "Boltzmann equation at a constant relaxation time, on HSE06's bands with spin–orbit coupling, as our own script fitted them to its levels and r²SCAN's", "program": "The DFT code and BoltzTraP2 26.3.1", "known_error": "In our only tests with gaps over 1 eV in r²SCAN, on three oxides and TiCoSb, whose gaps reach 2.2 eV, it fell short of all 14 measured coefficients, typically by a third. Our checks add no k-points between the lines that a note describes, so a value can occasionally be off by several times what they show, above all where many bands cross near an edge, as in a supercell."}, "notes": ["Each mass is that of one parabolic band with as many holes and the same conductivity or Seebeck coefficient.", "The values without an axis are for grains of all orientations side by side. In so low a symmetry the axes are the conductivity's principal ones, which are found anew at each doping and temperature.", "While one sign of carrier conducts, the coefficient depends on how the relaxation time changes with energy, and not on its length. The second set of values has scattering in proportion to the density of states, which in doped crystals missed measurements by more, nearly always falling short, and sometimes had the wrong sign.", "The highest power factor is sought among the dopings of 10¹⁷ to 10²¹ per cm³ that give the coefficient the carriers' own sign, and leave the Fermi level within 0.5 eV of the gap.", "Doping only moves the Fermi level in the static crystal's bands, which is crude at 10²¹ per cm³. Phonon drag and polarons are left out, and whether the crystal can be so doped or so heated isn't calculated.", "The remaining notes are on the crystal's structure and ground state.", "The gap in r²SCAN is typically 20 to 30% too narrow, by our tests."], "caution": "Some of these results are doubtful; see the notes after them.", "values": {"net_doping_per_cm3": [1e+18, 1e+19, 1e+20, 1e+21], "seebeck_coefficient_microvolt_per_K": {"300 K": [748, 549, 350, 139], "600 K": [750, 551, 352, 139], "900 K": [750, 551, 351, 138]}, "seebeck_coefficient_with_scattering_by_density_of_states_microvolt_per_K": {"300 K": [753, 555, 355, 144], "600 K": [752, 554, 354, 141], "900 K": [751, 552, 353, 140]}, "seebeck_coefficient_by_axis_microvolt_per_K": {"best conducting": {"300 K": [746, 548, 348, 136], "600 K": [748, 549, 350, 137], "900 K": [748, 549, 350, 136]}, "second": {"300 K": [763, 564, 365, 158], "600 K": [761, 562, 363, 151], "900 K": [758, 559, 359, 147]}, "third": {"300 K": [738, 539, 340, 132], "600 K": [747, 548, 349, 137], "900 K": [748, 550, 350, 138]}}, "conductivity_over_relaxation_time_1e18_per_ohm_m_s": {"300 K": [0.00062, 0.0061, 0.061, 0.53], "600 K": [0.00036, 0.0035, 0.035, 0.3], "900 K": [0.00025, 0.0025, 0.024, 0.21]}, "conductivity_over_relaxation_time_by_axis_1e18_per_ohm_m_s": {"best conducting": {"300 K": [0.0014, 0.014, 0.14, 1.2], "600 K": [0.00082, 0.0082, 0.081, 0.69], "900 K": [0.00056, 0.0056, 0.055, 0.47]}, "second": {"300 K": [0.00026, 0.0026, 0.026, 0.24], "600 K": [0.00017, 0.0017, 0.017, 0.15], "900 K": [0.00012, 0.0012, 0.012, 0.1]}, "third": {"300 K": [0.00015, 0.0015, 0.014, 0.12], "600 K": [8.1e-05, 0.00081, 0.0079, 0.067], "900 K": [5.5e-05, 0.00055, 0.0055, 0.046]}}, "fermi_level_below_the_valence_band_top_eV": {"300 K": [-0.19, -0.13, -0.07, -0.01], "600 K": [-0.41, -0.29, -0.17, -0.05], "900 K": [-0.64, -0.46, -0.28, -0.09]}, "conductivity_mass_in_electron_masses": {"300 K": [46, 46, 46, 53], "600 K": [79, 79, 81, 94], "900 K": [110, 110, 120, 140]}, "seebeck_mass_in_electron_masses": {"300 K": [7.2, 7.2, 7.0, 5.5], "600 K": [3.6, 3.6, 3.6, 2.7], "900 K": [2.4, 2.4, 2.4, 1.8]}, "highest_power_factor_over_relaxation_time_1e10_W_per_m_K2_s": {"300 K": 1.2, "600 K": 0.7, "900 K": 0.48}, "doping_at_that_power_factor_per_cm3": {"300 K": 5e+20, "600 K": 5e+20, "900 K": 5e+20}, "seebeck_coefficient_at_that_power_factor_microvolt_per_K": {"300 K": 206, "600 K": 207, "900 K": 206}, "gap_of_these_bands_eV": 6.32}, "structure": {"cell": {"a": 4.86, "b": 8.482, "c": 8.788, "alpha": 101.76, "beta": 102.57, "gamma": 94.29}, "sites": [["Li", "2i", 0.1332, 0.1385, 0.501], ["Li", "2i", 0.1904, 0.4307, 0.0739], ["P", "2i", 0.3957, 0.7732, 0.0052], ["P", "2i", 0.4771, 0.9254, 0.7275], ["O", "2i", 0.1357, 0.334, 0.6641], ["O", "2i", 0.2108, 0.6174, 0.9874], ["O", "2i", 0.2469, 0.9707, 0.6056], ["O", "2i", 0.2886, 0.2317, 0.9572], ["O", "2i", 0.3334, 0.4894, 0.3058], ["O", "2i", 0.3161, 0.1795, 0.3363], ["N", "2i", 0.2979, 0.8329, 0.8335], ["N", "2i", 0.3188, 0.9112, 0.1499], ["H", "2i", 0.0268, 0.6047, 0.3354], ["H", "2i", 0.0832, 0.8253, 0.7908], ["H", "2i", 0.1076, 0.9045, 0.1467], ["H", "2i", 0.1773, 0.3035, 0.7676], ["H", "2i", 0.351, 0.384, 0.3354], ["H", "2i", 0.4744, 0.4531, 0.6682]], "relaxed_in": "r²SCAN", "starting_structure": "a calculated one from the Materials Project"}, "ground_state": {"method": "r²SCAN", "program": "dft", "energy_above_hull_meV_per_atom": 64, "magnetic_order": "none"}, "notes_on_the_results": {"notes": ["The holes are so heavy that they may hop rather than move in bands, which the calculation assumes.", "The bands are r²SCAN's, corrected by a fit to HSE06's own levels at 38 k-points. Near the edges the fit misses a point that is left out of it by about 1 meV, on average.", "The bands have a gap of 6.32 eV, against a gap of 5.25 eV in r²SCAN with spin–orbit coupling.", "Within 0.3 eV of their top, the valence bands have maxima at the zone-boundary point k = (0, 0, 0.5) (one valley). Here k is in the reciprocal axes of the conventional cell. Valleys with a barrier of under 15 meV between them count as one. Where two bands cross, the interpolation can make the crossing look like a valley.", "The sums count the calculated bands' states within 1.2 eV of the band edges, with BoltzTraP2's limit on the Fermi function's argument (fd._FD_XMAX) set to 60. For the second set, our script finds the mean squared velocity at each energy in bins of 0.005 meV, on up to eight randomly shifted k-meshes.", "BoltzTraP2 interpolated the bands from 548 k-points that symmetry leaves distinct, and misses further points near the edges by about 1 meV. The crystal's lattice planes lie up to 8.4 Å apart, so each k-point near a band edge was put on a line of 16 across the zone, at right angles to those planes. As a check, the sums were repeated with lines of half as many, and with a Fourier series that is smoother from one line to the next, each time with other random shifts. That changes the given tables of Seebeck coefficients and conductivities by 1% or less, with a coefficient's size taken as at least 86 μV/K and at most 500."]}, "run_times": {"this_property": ["r²SCAN+SOC single point with band energies, 4 runs (36 atoms, 36 k-points): from 24 s (bands at 7 k-points) to 76 s (bands at 68 k-points) on 16 vCPUs (Intel Xeon), summing to 3.4 min.", "Gaussian-process model of a hybrid's correction to the bands, 3 runs: 1 s each on 4 vCPUs (Intel Xeon), summing to 3 s.", "HSE06+SOC single point with band energies, 2 runs (36 atoms, 12 k-points, light settings): 2.4 min (bands at 12 k-points) and 4.5 min (bands at 18 k-points) on 16 vCPUs (Intel Xeon).", "r²SCAN+SOC single point with band energies, 4 runs (36 atoms, 36 k-points, bands at 102 k-points): 76 s to 3.0 min each on 16 vCPUs (Intel Xeon), summing to 9.1 min.", "BoltzTraP2, band interpolation and Boltzmann transport, 3 runs (36 atoms, 5 bands): from 11 s (304 irreducible k-points) to 14 s (548 irreducible k-points) on 4 vCPUs (AMD EPYC), summing to 38 s.", "BoltzTraP2, band interpolation and search for valleys (36 atoms, 5 bands, 146 irreducible k-points): 4 s on 4 vCPUs (AMD EPYC).", "Together these used 5.2 vCPU-hours."]}}